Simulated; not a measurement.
{"formula": "CaIrCuGe2", "space_group": "I-4m2", "property": "orbital make-up of the electronic states", "method": {"name": "r²SCAN, with Löwdin's projections of the states", "program": "our DFT code", "known_error": "In our tests on 61 crystals, our DFT code and VASP agreed within 0.05 eV on a centre and 1 point on a share nine times in ten, but another choice of orbitals often changes a share by 10 to 60% of itself, and typically moves a centre by 0.1 eV, or by 0.3 for an early metal's d and 0.7 for a metal's p."}, "notes": ["Our DFT code projects the states on free atoms' orbitals, made orthogonal by Löwdin's method, and our own script averages over energy, so counts and shares are approximate.", "A shell's centre is the mean energy of the middle 80% of its filled states, over all its element's atoms, and its marks are the means around their 10% and 90% points. Its count includes its share of the bonds, so a formally empty shell has one too.", "Energies are from the Fermi level, and states are counted down to −12 eV, or −17 for Ge 4s and Ge 4p. A shell may have gaps between its marks, so its centre is a mean and needn't be a level. Weight in a distant band can pull a mark far out, and the centre too.", "Densities of states are of both spins, and are converged to about 5%, except beside narrow peaks and in dips. Those at the Fermi level are averaged over about 0.1 eV, so beside a steep edge they take in its tail.", "The rest of the states lies in shells that aren't named, such as most elements' outer s, or in no orbital, as between the atoms. Most metals' empty p shells aren't projected on, so their neighbours' counts and shares take in part of that weight.", "The empty d shell of Ca is projected on for the shares, and not for the counts.", "The d shell of Ca is wide enough to take in part of the neighbours' states, so its weight at the Fermi level can be too high.", "These states are calculated without spin–orbit coupling, which would split Ir 5d."], "structure": {"cell": {"a": 4.136, "c": 10.357}, "sites": [["Ca", "2a", 0, 0, 0], ["Ir", "2c", 0, 0.5, 0.25], ["Cu", "2d", 0, 0.5, 0.75], ["Ge", "4e", 0, 0, 0.3761]], "relaxed_in": "r²SCAN", "starting_structure": "a calculated one from the Alexandria database"}, "values": {"filled_shells": {"Ir 5d": {"electrons_per_atom": 8.2, "centre_eV": -3.06, "lower_mark_eV": -5.3, "upper_mark_eV": -0.9}, "Cu 3d": {"electrons_per_atom": 9.7, "centre_eV": -3.56, "lower_mark_eV": -4.6, "upper_mark_eV": -2.5}, "Ge 4s": {"electrons_per_atom": 1.5, "centre_eV": -9.39, "lower_mark_eV": -11.1, "upper_mark_eV": -3.4}, "Ge 4p": {"electrons_per_atom": 3.2, "centre_eV": -3.74, "lower_mark_eV": -6.6, "upper_mark_eV": -0.8}}, "states_at_the_fermi_level_per_eV_per_atom": 0.41, "mean_states_per_eV_per_atom_in_ranges_from_the_fermi_level": {"−1.5 to 0 eV": 0.5, "−0.3 to 0 eV": 0.43, "0 to 0.3 eV": 0.46, "0 to 1.5 eV": 0.38}, "shares_at_the_fermi_level_percent": {"Ge 4p": 33, "Ir 5d": 30, "Ca 3d": 15, "Cu 3d": 7, "Ge 4s": 4, "the rest": 10}, "states_at_the_fermi_level_per_eV_per_atom_of_its_element": {"Ca 3d": 0.31, "Ir 5d": 0.6, "Cu 3d": 0.15, "Ge 4s": 0.043, "Ge 4p": 0.34}}, "ground_state": {"method": "r²SCAN", "program": "our DFT code", "energy_above_hull_meV_per_atom": 76, "magnetic_order": "none"}, "notes_on_the_results": {"notes": ["Within 1.5 eV of the Fermi level the density of states, per eV and atom and averaged over about 0.1 eV, is highest (0.65) at −1.20 eV. It stays above half of that from −1.48 to +0.93 eV. Within 1.5 eV of the Fermi level it is lowest (0.23) at +1.40 eV."]}, "run_times": {"this_property": ["Our DFT code, r²SCAN single point with density of states, 2 runs (5 atoms, 9×9×9 k-mesh, 17×17×17 k-mesh for the density of states): 29 s each on 4 vCPUs (AMD EPYC).", "Of these, the runs added for the analysis of the shells used 1.9 vCPU-minutes.", "Of these, the runs added for the analysis of the Fermi level used 1.9 vCPU-minutes."]}}